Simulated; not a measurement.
{"property": "capture of carriers at a defect's level", "host": "β-Si₃N₄", "formula": "Si3N4", "space_group": "P6_3/m", "defect": "Al on a site of Si next to a vacancy of N", "symbol": "Al_Si–v_N", "level": "(-1/-2)", "lies_on": "site 2 of N's 2 kinds (3 Si at a mean 1.74 Å in the crystal)", "series": ["Capture at the levels of Al_Si–v_N in β-Si₃N₄", "Capture at the (-1/-2) level of Al_Si in β-Si₃N₄, alone and with a neighbouring defect", "Capture at the (-1/-2) level of v_N in β-Si₃N₄, alone and with a neighbouring defect"], "method": "Every value is calculated by DFT, and not measured, in our plane-wave PAW DFT code. Each is under its method's name: the screened hybrid HSE06; DD-r²SCAN, which is r²SCAN with a share of 1/ε∞ = 0.248 of unscreened exact exchange; the middle-range hybrid HISS; or plain r²SCAN, whose gap is too narrow. The cell has 168 sites, on r²SCAN's lattice, with one mean-value k-point and smooth cutoffs centred on 480 eV (HSE06 and HISS) and 510 eV (DD-r²SCAN and r²SCAN). Each charge's start came from a search of many sites, shapes and spins in r²SCAN and HSE06, on an earlier build. HSE06 relaxed those starts. To find two states that a downhill path joins, one charge's structure is then given the other charge and relaxed. Each method relaxed both states at those spins, and followed each along the line through the minima, with closed shells kept unpolarised. Lower electronic states were searched for at both minima's structures, and not at the other points. The points take a looser SCF tolerance than the default, which moved a test's energy by under 0.2 meV. Where the carrier leaves its orbital on the defect, the difference of the two curves is extended as a straight line. Levels have Kumagai and Oba's correction (Phys. Rev. B 89, 195205), and count from that method's own band edges. The ions beyond the cell are added, as a second vibration that a point charge displaces, to the relaxation energies, Huang–Rhys factors, light, barriers and cross-sections. Cross-sections follow Alkauskas, Yan and Van de Walle (Phys. Rev. B 90, 075202), on each method's anharmonic curves. All take HSE06's electron–phonon coupling with the bands within 26 meV of the edge, uncorrected for the cell's charge, and a point charge's Sommerfeld factor at HSE06's harmonic mean mass. That analysis is by our own code. There is no spin–orbit coupling, dispersion term, vibrational entropy or narrowing of the gap by vibrations.", "lab_check": {"result": "This kind missed most of the marks that were set before it was compared with measurements. Only its levels passed. The figures are HSE06's, mostly for Si, Ge and GaN, and no gate oxide or silicon nitride was checked.", "levels": "Passed in HSE06 and DD-r²SCAN, and missed in the other two. 55 of 57 were found, and missed by 0.13 eV on average (10% of the gap), and by up to 0.67. DD-r²SCAN's missed by 0.13, HISS's by 0.18 and r²SCAN's by 0.28. Differences within a host missed by 0.14 eV, which is 90% of their mean size, though those over 0.2 eV had the right sign in 93% of pairs. The only three in oxides (Ga₂O₃ and ZnO) were all about 0.4 eV too shallow (34 to 71% of their depth). HSE06's gaps of GaN and AlN are 8% too narrow, and the other hybrids' 5 to 16% too wide. Oxides' gaps may be further off.", "relaxation_energies": "Missed. 20 were too large by 0.17 eV on average (53% of the measured mean), as an offset and not a factor, and the other hybrids' were larger still. In GaN about 0.07 eV of that comes from how the measured ones are defined. Changes within a host were good to 28%, and those over 0.1 eV had the right sign in 96% of pairs. Ten phonon energies were 37% too low, largely as they leave out the ions beyond the cell.", "light": "Missed. All 16 energies were too low, by 0.45 eV on average (17%; DD-r²SCAN's missed by 12% and HISS's by 11%) and by up to 1.3 in ZnO, though changes over 0.2 eV within a host all had the right sign. Ten widths in GaN were within 11% on average, but their order was unreliable.", "cross_sections": "Missed badly. 30 of 44 got a value. The 16 that release under three times their relaxation energy were off by a median factor of 10, and by up to 10⁵. The other 14 were off by a median factor of about 6,000, and by up to 10¹⁰ or more, nearly all too low, as were all 7 at attractive centres.", "barriers": "Missed. The cross-sections' own had a value for only 11, which missed by 0.02 eV on average, or as much as their size. Of the 16 classical barriers on the curves, 8 were under 0.1 eV, and the rest were 0.12 to 2.3 eV. So a high barrier or a small cross-section here doesn't show that the real capture is slow."}, "known_error": "A random sample, of 69 levels of 25 defects, was repeated in HSE06 in a cell about twice as large, at one k-point. In gaps over 2 eV the levels moved by 0.3% of the gap on average, the relaxation energies by 1.5% of their mean and the barriers by 5% of theirs. In narrower gaps those were 1.3%, 7% and 27%, the last mostly in a few cases. Cross-sections typically moved under twofold, but at worst by over 10⁵ (in Ge). By the later, fuller set of those repeats, about one in nine distances between the minima, and one in seven Huang–Rhys factors, moved by 10% or more. Searching 26 crossings in all coordinates changed their barriers by about 20% of their mean, and lowered 5 by over 0.1 eV. In a small cell, VASP's HSE06 repeated 172 sums of the two relaxation energies to 0.3% of their mean in the wider gaps, and to 0.5% in the narrower. In one more it ended in another electronic state, and was 55% higher. A barrier that rests on an extended curve is rough. Searching 61 defects again, with three times the random moves, found a lower state at 7 of their 183 stable charges (4%).", "definitions": "Q is the mass-weighted distance along the straight line from the higher charge's minimum (x = 0) to the lower's (x = 1). A charge's relaxation energy is its energy at the other's structure above its own minimum. Its phonon energy is from the cell's curvature along Q about that minimum, and its Huang–Rhys factor counts the phonons in its relaxation. A barrier on the curves is the least classical energy at which the two states meet, with the carrier at its band's edge. Tunnelling or a crossing off the line can make a real activation energy far lower, and a repulsive centre's field adds to it. Marcus's is (released − λ)²/4λ, for the mean relaxation energy λ, where the two are within twofold. A capture is inverted if it releases more than the final charge's relaxation energy. Light's energies are vertical ones, between the level and that band's edge. They're given where they lie in the gap and both charges keep the carrier on the defect, and don't show that it glows. A width is at half height, for a Gaussian. It takes one vibration along the line for all those in the cell, and so is narrower than they would give wherever soft and stiff ones both take part. A cross-section is for direct capture by many phonons alone, into one final structure, and is the coefficient over √(3kT/m), with the density-of-states mass. It leaves out capture through excited or hydrogen-like states, other vibrations, Auger capture and light, so a real one can be far larger. The carrier is taken to be in its band, though many oxides trap holes by themselves. A host's atom between the sites, with an empty site beside it, has sometimes just swung aside by about 1 Å, with its bonds whole. A small v is a vacancy.", "notes_with_values_in_HSE06_unless_they_name_another_method": ["Some of these results are doubtful; see the notes after them."], "band_gap_eV": {"HSE06": 5.77, "DD-r²SCAN": 6.95, "HISS": 6.62, "r²SCAN": 4.99}, "level_above_valence_band_eV": {"HSE06": 3.88, "DD-r²SCAN": 4.6, "HISS": 4.51, "r²SCAN": 3.36}, "distance_between_the_minima_u½Å": {"HSE06": 1.48, "DD-r²SCAN": 1.53, "HISS": 1.54, "r²SCAN": 1.48}, "longest_move_of_an_atom_Å": {"HSE06": 0.18, "DD-r²SCAN": 0.2, "HISS": 0.2, "r²SCAN": 0.18}, "part_of_each_relaxation_energy_from_ions_beyond_the_cell_eV": 0.21, "states": [{"charge": -1, "net_spin_μB": 1, "structure_in_HSE06": "One Al lies on a 4-fold site of Si, with 3 N at 1.86 to 1.87 Å. A 3-fold site of N is empty, 1.49 Å from the Al.", "relaxation_energy_eV": {"HSE06": 0.88, "DD-r²SCAN": 0.94, "HISS": 0.96, "r²SCAN": 0.86}, "phonon_energy_meV": {"HSE06": 49, "DD-r²SCAN": 49, "HISS": 50, "r²SCAN": 49}, "Huang_Rhys_factor": {"HSE06": 15.0, "DD-r²SCAN": 16.0, "HISS": 17.0, "r²SCAN": 15.0}}, {"charge": -2, "net_spin_μB": 0, "structure_in_HSE06": "One Al lies 0.43 Å from a 4-fold site of Si, with 3 N at 1.91 to 1.95 Å. A 3-fold site of N is empty, 1.31 Å from the Al.", "relaxation_energy_eV": {"HSE06": 0.9, "DD-r²SCAN": 0.96, "HISS": 0.98, "r²SCAN": 0.89}, "phonon_energy_meV": {"HSE06": 54, "DD-r²SCAN": 54, "HISS": 55, "r²SCAN": 53}, "Huang_Rhys_factor": {"HSE06": 15.0, "DD-r²SCAN": 16.0, "HISS": 16.0, "r²SCAN": 14.0}}], "electron_capture": {"reaction": "Al_Si–v_N(-1) + e⁻ → Al_Si–v_N(-2)", "centre": "repulsive", "energy_released_eV": {"HSE06": 1.88, "DD-r²SCAN": 2.35, "HISS": 2.12, "r²SCAN": 1.63}, "Marcus's_barrier_eV": {"HSE06": 0.28, "DD-r²SCAN": 0.52, "HISS": 0.34, "r²SCAN": 0.16}, "emitted_light_eV": {"HSE06": 0.98, "DD-r²SCAN": 1.39, "HISS": 1.14, "r²SCAN": 0.74}, "its_width_at_0_K_eV": {"HSE06": 0.58, "DD-r²SCAN": 0.6, "HISS": 0.6, "r²SCAN": 0.57}, "absorbed_light_that_frees_the_carrier_eV": {"HSE06": 2.76, "DD-r²SCAN": 3.29, "HISS": 3.08, "r²SCAN": 2.49}, "doubts_on_the_cross_section": "The coupling along the line is very weak, as it is where symmetry forbids it, so other vibrations, or a band just past the edge, may carry the capture.", "direct_multiphonon_cross_section_at_300_K_cm²": {"HSE06": 4e-22, "DD-r²SCAN": 7.6e-24, "HISS": 1.2e-22, "r²SCAN": 2.6e-21}, "its_range_among_the_hybrids_in_decades": 1.7, "in_HSE06": {"coupling_eV_per_u½Å": 0.0025, "coupling_taken_at": "Al_Si–v_N(-2)", "Sommerfeld_factor_at_300_K": 0.0019, "coefficient_at_300_K_cm³_per_s": 5.5e-15, "cross_section_cm²": {"150 K": 3.5e-23, "450 K": 1.8e-21}, "its_activation_energy_near_300_K_eV": 0.09}}, "hole_capture": {"reaction": "Al_Si–v_N(-2) + h⁺ → Al_Si–v_N(-1)", "centre": "attractive", "energy_released_eV": {"HSE06": 3.88, "DD-r²SCAN": 4.6, "HISS": 4.51, "r²SCAN": 3.36}, "barrier_on_the_curves_eV": {"HSE06": "over 2.5", "DD-r²SCAN": "over 2.5", "HISS": "over 2.5"}, "Marcus's_barrier_eV": {"HSE06": "over 2.5", "DD-r²SCAN": "over 2.5", "HISS": "over 2.5", "r²SCAN": 1.77}, "emitted_light_eV": {"HSE06": 3.01, "DD-r²SCAN": 3.66, "HISS": 3.55, "r²SCAN": 2.5}, "its_width_at_0_K_eV": {"HSE06": 0.58, "DD-r²SCAN": 0.6, "HISS": 0.6, "r²SCAN": 0.57}, "absorbed_light_that_frees_the_carrier_eV": {"HSE06": 4.79, "DD-r²SCAN": 5.56, "HISS": 5.49, "r²SCAN": 4.25}, "doubts_on_the_cross_section": "In HSE06 the capture releases over three times its relaxation energy, where one vibration gives far too little, and other routes usually take over. An attractive centre often captures much faster through its hydrogen-like states.", "direct_multiphonon_cross_section_at_300_K_cm²": {"HSE06": "under 1e-24", "DD-r²SCAN": "under 1e-24", "HISS": "under 1e-24", "r²SCAN": 4e-24}, "in_HSE06": {"coupling_eV_per_u½Å": 0.044, "coupling_taken_at": "Al_Si–v_N(-1)", "Sommerfeld_factor_at_300_K": 41.0}}, "agreement_between_methods": {"the_level_lies": {"in the gap's upper half": "HSE06, DD-r²SCAN, HISS and r²SCAN"}, "the_lower_barrier_on_the_curves_is": {"the electron's": "HSE06, DD-r²SCAN, HISS and r²SCAN"}, "the_electron's_capture_is": {"inverted": "HSE06, DD-r²SCAN, HISS and r²SCAN"}, "the_hole's_capture_is": {"inverted": "HSE06, DD-r²SCAN, HISS and r²SCAN"}, "range_of_λ_among_the_hybrids_as_percent_of_its_mean": 8}, "atoms_in_HSE06": {"orbital_that_takes_the_carrier": "By Löwdin's projections at x = 0.5 and one k-point, which can make like atoms differ, it has 30% on Si2 (mostly p), 30% on Si1 (mostly p) and 10% on Al1 (mostly p), and 2% on the half of the atoms that is furthest from the defect.", "bonds_and_near_distances_that_change_most_Å_from_-1_to_-2": ["Si2–Al1 2.765 → 2.556", "Si1–Al1 2.763 → 2.556", "N2–Al1 1.869 → 1.949", "N3–Al1 1.869 → 1.948", "Si2–Si1 2.960 → 3.021", "N1–Al1 1.859 → 1.913", "Si1–N4 1.772 → 1.823", "Si2–N5 1.772 → 1.822", "Si2–N6 1.760 → 1.801"], "shortest_distances_between_a_vacancy's_neighbours_Å": ["Si–Al 2.76 → 2.56 (3.05 in the perfect crystal)", "Si–Al 2.76 → 2.56 (3.05 in the perfect crystal)", "Si–Si 2.96 → 3.02 (2.91 in the perfect crystal)"], "columns": "atom | place at x = 0, in Å from the defect's middle | move to x = 1, in Å | moments at x = 0 and 1, in μB | Bader charges likewise", "nearest_atoms": ["Al1 | 0.60 0.45 0.00 | -0.15 -0.11 0.00 | 0.11 0.00 | 2.41 2.42", "Si1 | -1.30 -0.91 1.48 | 0.08 0.04 0.03 | 0.26 0.00 | 2.03 1.68", "Si2 | -1.31 -0.91 -1.48 | 0.08 0.04 -0.03 | 0.26 0.00 | 2.04 1.68", "N1 | 2.17 -0.53 0.00 | -0.03 -0.01 0.00 | 0.01 0.00 | -2.40 -2.39", "N2 | 0.69 1.53 -1.52 | 0.02 0.00 0.00 | 0.02 0.00 | -2.40 -2.39", "N3 | 0.69 1.53 1.52 | 0.01 0.00 -0.01 | 0.02 0.00 | -2.40 -2.39", "N4 | -2.94 -0.23 1.45 | 0.01 -0.01 0.01 | 0.02 0.00 | -2.38 -2.38", "N5 | -2.94 -0.23 -1.45 | 0.01 -0.01 -0.01 | 0.02 0.00 | -2.38 -2.38", "N6 | -1.59 -2.64 -1.46 | 0.01 0.01 -0.03 | 0.02 0.00 | -2.38 -2.39"]}, "curves_in_HSE06": {"columns": "x | Q in u½Å | the cell's energy in eV above its own minimum, of Al_Si–v_N(-1) | of Al_Si–v_N(-2). Brackets mark a point that the curve leaves out, as one charge's electrons are changing their state there or before it, and a dash one that wasn't obtained.", "points": ["-2.21 | -3.27 | 2.564 | (5.340)", "-1.57 | -2.32 | 1.377 | 3.811", "-1.00 | -1.48 | 0.584 | 2.492", "-0.46 | -0.69 | 0.132 | 1.427", "0.00 | 0.00 | 0.000 | 0.698", "0.25 | 0.37 | 0.040 | 0.402", "0.50 | 0.74 | 0.164 | 0.183", "0.75 | 1.11 | 0.373 | 0.047", "1.00 | 1.48 | 0.673 | 0.000", "1.44 | 2.13 | 1.418 | 0.149", "1.87 | 2.77 | 2.445 | 0.611", "2.30 | 3.41 | 3.760 | 1.410", "2.75 | 4.07 | 5.414 | 2.608"]}, "host_crystal": {"primitive_cell_Å": ["0.0000 0.0000 -2.9061", "3.8027 -6.5865 0.0000", "-7.6055 0.0000 0.0000"], "supercell_matrix": [[0, 2, 1], [0, 1, -1], [-4, -1, 0]], "nearest_image_Å": 13.2, "means_over_directions_in_r²SCAN": {"optical_permittivity": 4.02, "static_permittivity": 7.75, "mean_longitudinal_optical_phonon_meV": 130}, "masses_of_one_band_and_valley_in_HSE06": {"electron": {"density_of_states": 0.71, "harmonic_mean": 0.47}, "hole": {"density_of_states": 1.0, "harmonic_mean": 0.96}}}, "notes_on_the_results": {"notes_with_values_in_HSE06_unless_they_name_another_method": ["In the search for starts this pair at -2 lay above its separated parts at every Fermi level, so there it isn't bound, and would last only while they can't move."]}, "run_times": ["HSE06 relaxation and search for lower electronic states in our DFT code, 3 runs (167 atoms): 17 to 18 s each on one H100.", "HSE06 in our DFT code: both charges' relaxations, the points of both curves, and the searches for lower electronic states (167 atoms): 130 s on one H100.", "HSE06 relaxation of the perfect supercell, and band edges in the primitive cell, in our DFT code (168 atoms): 27 s on one H200.", "HSE06 electron–phonon couplings with the band edges in our DFT code (167 atoms): 97 s on one H100.", "DD-r²SCAN in our DFT code: both charges' relaxations, the points of both curves, and the searches for lower electronic states (167 atoms): 182 s on one H100.", "DD-r²SCAN relaxation of the perfect supercell, and band edges in the primitive cell, in our DFT code (168 atoms): 17 s on one H200.", "HISS in our DFT code: both charges' relaxations, the points of both curves, and the searches for lower electronic states (167 atoms): 156 s on one H100.", "HISS relaxation of the perfect supercell, and band edges in the primitive cell, in our DFT code (168 atoms): 37 s on one H200.", "r²SCAN in our DFT code: both charges' relaxations, the points of both curves, and the searches for lower electronic states (167 atoms): 558 s on 32 vCPUs (AMD EPYC 9755).", "r²SCAN relaxation of the perfect supercell, and band edges in the primitive cell, in our DFT code (168 atoms): 12 s on 32 vCPUs (AMD EPYC)."]}